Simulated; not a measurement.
{"formula": "Ba2NiTe3O12", "space_group": "R-3m", "property": "band gap", "method": {"name": "HSE06, without phonons or spin–orbit coupling, but for the values that name the coupling", "program": "dft", "known_error": "In our tests on 44 magnetic insulators of 3d metals, HSE06 missed the measured gap, mostly an edge of absorption, by 0.7 eV on average, and was usually too wide."}, "notes": ["Whether the gap is direct is judged in the zone of the magnetic cell, which is twice as large as the crystal's primitive cell and folds its bands.", "Excitations within a partly filled d shell can absorb light far below this gap.", "That is with the moments along c, and is only an estimate, since a magnet's band edges may be other states in the two methods.", "The remaining notes are on the crystal's structure and ground state.", "r²SCAN+U can choose the wrong magnetic order, or give one to a crystal that really has none."], "caution": "The crystal's structure or ground state is in some doubt; see the notes after the results.", "values": {"band_gap_eV": 2.85, "gap_type": "direct", "least_direct_gap_eV": 2.85, "band_gap_with_spin_orbit_eV": 2.85, "sizes_of_the_largest_moments_within_atomic_spheres_μB": {"Ni": 1.72}}, "structure": {"cell": {"a": 7.278, "c": 16.966}, "sites": [["Ba", "6c", 0, 0, 0.356], ["Ni", "3a", 0, 0, 0], ["Te", "9d", 0.5, 0, 0.5], ["O", "18h", 0.1315, 0.8685, 0.1904], ["O", "18h", 0.1406, 0.8594, 0.9409]], "relaxed_in": "r²SCAN+U (U = 2.4 eV on Ni)", "starting_structure": "a calculated one from the Alexandria database"}, "ground_state": {"method": "r²SCAN+U", "program": "dft", "energy_above_hull_meV_per_atom": 52, "band_gap_eV": 1.93, "band_gap_with_spin_orbit_eV": 1.93, "magnetic_order": "antiferromagnetic", "kind_of_order_is_decided_in_this_method": false}, "notes_on_the_results": {"notes": ["Spin–orbit coupling doesn't change the gap in r²SCAN+U on this structure, and so is taken not to change HSE06's.", "The remaining notes are on the crystal's structure and ground state.", "The magnetic order is undecided, since the lowest states are too close to rank with confidence. The spins lie 7.0 Å or more apart and hardly couple, so they would be paramagnetic at all but the lowest temperatures.", "The gap depends on the order: in r²SCAN+U and on the same k-points, another state, with a net moment of 2.0 μB per formula unit, has a gap that is 0.10 eV narrower."]}, "run_times": {"this_property": ["HSE06 single point with band energies (36 atoms, 15 k-points, bands at 5 k-points, spin-polarised): 83 s on 16 vCPUs (AMD EPYC)."]}}